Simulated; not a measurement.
{"fragment": "CH3CCHC", "formula": "C4H4", "face": "Ru(10-11)", "about": "Part of a network of reactions for the thermal atomic layer deposition of Ru on itself. The slab was cut from the crystal at rev-vdW-DF2's lattice (a = 2.711, c = 4.276 Å), and is 6.5 Å thick, with its lowest 50% of atoms held. In rev-vdW-DF2 its surface energy is 10% above that of the lowest face that was tried, (0001). In rev-vdW-DF2's tests of this slab with Cl, CO and an adatom, a finer k-mesh than the energies' moved an energy of adsorption by up to 0.02 eV (1.0%), a wider cell (where the site was the same) by 0.008 eV (0.4%), and more held layers by 0.09 eV (4.8%), where the percentages are of those energies' mean size.", "method": "Plane-wave PAW DFT. rev-vdW-DF2 made the structures and vibrations, from starts that learned potentials proposed, and r²SCAN+rVV10, optB88-vdW and RPBE are single points on those structures. optB88-vdW is close kin to rev-vdW-DF2, so their agreement shows little, and RPBE has no dispersion, so it binds large fragments too weakly. A star marks what is adsorbed. Each fragment is alone in its cell on a clean face, where a film that grows is crowded and rough. Energies are electronic, with no zero-point energy unless they say so. The slab is Ru56, with its lowest 28 atoms held, in a cell of 0.93 nm² by 22.5 Å, with a dipole correction. Its k-mesh is 2×2 shifted for structures and 3×3 for energies, which are extrapolated from a Gaussian smearing of 0.2 eV. Each energy had a search for lower electronic states. rev-vdW-DF2's also tested for a magnet, and the other methods have spin only where it found one. Free molecules and solids were relaxed in rev-vdW-DF2 too, in cells and meshes of their own, and each method has one cutoff for them and the slab. Atoms count as bonded within 1.22 times the sum of their covalent radii plus 0.1 Å, and hollows of different stacking aren't told apart. Wavenumbers are with the slab held still, so by the reduced mass the stretch of a bond to one of its atoms is too low, by up to about half where that atom is much the lighter.", "search": "The learned potential PET-MAD relaxed 112 starts, which were made by docking it at random sites. It then tried 64 changes to the lowest. Another learned potential relaxed 144 more starts. DFT relaxed 5 of the proposed structures.", "known_errors": ["Against 9 binding energies of H, O and small molecules on Ru, Rh and Ir, derived from measurements, the mean absolute error was 0.33 eV (29% of the mean size) in rev-vdW-DF2, 0.49 (43%) in r²SCAN+rVV10, 0.33 (29%) in optB88-vdW and 0.29 (25%) in RPBE. In rev-vdW-DF2, all of them were too strong. RPBE's error is mostly that of NH₃ and two alkanes, which it binds too weakly or not at all. In rev-vdW-DF2, 7 differences between them of over 0.2 eV (0.61 on average) were 25% off, and 100% had the right sign. So rev-vdW-DF2 missed our pass mark (0.2 eV and 25%, with differences under 50% off and 85% right in sign). Trends between faces are barely tested. No measured case had a halogen, a precursor or a large ligand, or was on Mo or a compound.", "A random 75 early fragments were searched again, about three times as hard and from another seed. In rev-vdW-DF2 that found a state over 0.1 eV lower (3% of a mean formation energy) in 6 of them, by at most 0.8 eV. The larger ones among them had had about 50 to 65 starts on PET-MAD, where later ones have 112."], "first_starts_that_became_something_else_on_PET-MAD": {"CH3CCC* + H*": 3, "CH3C(C)CH*": 1, "cyclo[C(CH3)CCH]*": 1}, "formation_energy_eV": {"reaction": "4 CH4(g) → CH3CCHC* + 6 H2(g)", "rev-vdW-DF2": 2.57, "r²SCAN+rVV10": 2.85, "optB88-vdW": 2.74, "RPBE": 4.08, "range": "1.51 eV, 49% of their mean size (0.28 eV without RPBE)", "signs": "agree"}, "in_rev-vdW-DF2": {"bonded": "C to 4 Ru; C to 1 Ru; C to 2 Ru", "bonds_to_the_slab_Å": {"C1–Ru(s)": [2.07, 2.11, 2.18, 2.28], "C2–Ru(s)": [2.24], "C4–Ru(s)": [2.08, 2.21]}, "own_bonds_Å": {"C1–C2": 1.44, "C2–H3": 1.1, "C2–C4": 1.44, "C4–C5": 1.51, "C5–H6": 1.1, "C5–H7": 1.1, "C5–H8": 1.12}, "bader_charge_e": -0.84, "bader_charges_e": {"C1": -0.57, "C2": -0.07, "H3": 0.04, "C4": -0.29, "C5": 0.01, "H6": 0.02, "H7": 0.04, "H8": -0.02}, "work_function_eV": {"clean": 5.2, "with_it": 4.58}, "d_band_centre_of_the_bonded_atoms_when_clean_eV": -1.38, "largest_move_of_a_slab_atom_Å": 0.09, "wavenumbers_cm-1": "110 161 185 263 279 344 410 424 492 579 843 902 975 1044 1134 1165 1288 1336 1368 1425 2684 2926 2960 2981", "poses_and_their_eV_above_it_on_the_structures_mesh": [["C to 4 Ru; C to 1 Ru; C to 2 Ru", 0.0], ["C to 4 Ru; C to 2 Ru; C to 3 Ru", 0.0], ["C to 4 Ru; C to 1 Ru; C to 2 Ru", 0.16], ["C to 3 Ru; C to 1 Ru; C to 2 Ru", 0.31]], "structure_Å": "C1 0.00 0.00 0.87; C2 0.79 0.72 1.84; H3 0.31 1.27 2.66; C4 2.20 0.92 1.61; C5 2.94 1.78 2.62; H6 2.25 2.32 3.29; H7 3.62 1.16 3.21; H8 3.61 2.56 2.17; Ru(s) 1.14 1.49 -0.23; Ru(s) 1.12 -1.31 -0.27; Ru(s) -1.54 1.45 0.02; Ru(s) -1.49 -1.26 0.08; Ru(s) 3.34 0.08 0.09"}, "run_times": ["a search for a fragment's poses with the learned potential PET-MAD (64 atoms): 280 s on 16 vCPUs (AMD EPYC).", "relaxations with a learned potential, and not DFT (64 atoms): 16 s on one shared H100.", "rev-vdW-DF2 relaxation of a slab, 6 runs (56 to 64 atoms): 27 to 130 s each on 16 vCPUs (AMD EPYC, Intel Xeon).", "rev-vdW-DF2 single point on a slab, with a search for lower electronic states, 4 runs (56 to 64 atoms): 19 to 244 s each on 16 vCPUs (AMD EPYC).", "r²SCAN+rVV10 single point on a slab, with a search for lower electronic states, 2 runs (56 to 64 atoms): 134 to 202 s each on 16 vCPUs (AMD EPYC).", "optB88-vdW single point on a slab, with a search for lower electronic states, 2 runs (56 to 64 atoms): 45 to 130 s each on 16 vCPUs (AMD EPYC, Intel Xeon).", "RPBE single point on a slab, with a search for lower electronic states, 2 runs (56 to 64 atoms): 27 to 65 s each on 16 vCPUs (AMD EPYC, Intel Xeon).", "rev-vdW-DF2 force constants of an adsorbate by finite differences in the DFT code, 2 runs (64 atoms): 292 to 408 s each on 16 vCPUs (AMD EPYC, Intel Xeon)."]}